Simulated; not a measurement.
{"formula": "Ba3Sr4Au2", "space_group": "C2/m", "property": "plasma frequency and Fermi velocity", "method": {"name": "r²SCAN", "program": "The DFT code and BoltzTraP2 26.3.1", "known_error": "In our tests on 28 metals, its plasma frequencies missed the measured ones by 13% in the median and were mostly too high, most of all in the magnets Fe and FeSn, at 1.7 and 2.6 times the measured."}, "notes": ["BoltzTraP2 interpolated the bands from 947 irreducible k-points. The sums over the Fermi surface are at 300 K, without spin–orbit coupling. The plasma frequency is Drude's, unscreened. All electrons are taken to have one mean free path λ, which isn't calculated. Correlations that make electrons heavier are left out.", "These are the figures of the magnetic order that is given, and can change much with that order.", "The remaining notes are on the crystal's structure and ground state.", "r²SCAN can give a metal moments that are too large, or that the real one lacks, and can choose the wrong order."], "caution": "The crystal's structure or ground state is in some doubt; see the notes after the results.", "structure": {"cell": {"a": 21.373, "b": 4.546, "c": 10.861, "beta": 117.44}, "sites": [["Ba", "2a", 0, 0, 0], ["Ba", "4i", 0.3594, 0, 0.176], ["Sr", "4i", 0.0727, 0, 0.4282], ["Sr", "4i", 0.2927, 0, 0.6941], ["Au", "4i", 0.3195, 0, 0.4295]], "relaxed_in": "r²SCAN", "starting_structure": "a calculated one from the Alexandria database"}, "values": {"plasma_frequency_eV": 1.78, "rms_fermi_velocity_1e5_m_per_s": 2.91, "resistivity_times_mean_free_path_1e-16_ohm_m2": 48.7, "lowest_plasma_frequency_eV": 1.63, "highest_plasma_frequency_eV": 1.96, "resistivity_times_mean_free_path_along_best_axis_1e-16_ohm_m2": 40.4, "resistivity_times_mean_free_path_along_worst_axis_1e-16_ohm_m2": 57.4, "spin_polarisation_of_current_percent": -17}, "ground_state": {"method": "r²SCAN", "program": "dft", "energy_above_hull_meV_per_atom": 44, "magnetic_order": "ferromagnetic", "kind_of_order_is_decided_in_this_method": false}, "notes_on_the_results": {"notes": ["The plasma frequency is 1.96 eV at 12° from the normal to the ab plane, 1.73 along b and 1.63 at 12° from a, with a root mean square of 1.78.", "The resistivity times λ is 40.4 × 10⁻¹⁶ Ω m² at 11° from c, 51.4 along b and 57.4 at 11° from the normal to the bc plane, with a harmonic mean of 48.7.", "The mean plasma frequency is 1.15 eV for the majority spin and 1.36 eV for the minority spin, which add in squares. In these sums the two spins have 0.34 and 0.40 states per eV and atom, with root-mean-square velocities of 2.77 and 3.03 × 10⁵ m/s. With one relaxation time, the current's spin polarisation is 17%, in favour of the minority spin.", "The remaining notes are on the crystal's structure and ground state.", "The magnetic order is undecided, since no order with opposed spins was tried."]}, "run_times": {"this_property": ["r²SCAN single point with band energies, 13 runs (9 atoms, 225 k-points, spin-polarised): from 71 s (bands at 58 k-points) to 2.1 min (bands at 320 k-points) on 16 vCPUs, summing to 20 min.", "BoltzTraP2, band interpolation and Boltzmann transport, 4 runs (9 atoms): from 3 s (13 bands, 58 irreducible k-points) to 7 s (14 bands, 947 irreducible k-points) on 4 vCPUs (AMD EPYC), summing to 18 s.", "Together these used 5.4 vCPU-hours."]}}